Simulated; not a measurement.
{"formula": "Nb3SiN", "space_group": "Cmcm", "property": "orbital make-up of the electronic states", "method": {"name": "r²SCAN, with Löwdin's projections of the states", "program": "our DFT code", "known_error": "In our tests on 61 crystals, our DFT code and VASP agreed within 0.05 eV on a centre and 1 point on a share nine times in ten, but another choice of orbitals often changes a share by 10 to 60% of itself, and typically moves a centre by 0.1 eV, or by 0.3 for an early metal's d and 0.7 for a metal's p."}, "notes": ["Our DFT code projects the states on free atoms' orbitals, made orthogonal by Löwdin's method, and our own script averages over energy, so counts and shares are approximate.", "A shell's centre is the mean energy of the middle 80% of its filled states, over all its element's atoms, and its marks are the means around their 10% and 90% points. Its count includes its share of the bonds, so a formally empty shell has one too.", "What a shell has below the lowest energy that is counted, as in the 2s bands of N, O and F, is left out, so its count can be short.", "Energies are from the Fermi level, and states are counted down to −12 eV. A shell may have gaps between its marks, so its centre is a mean and needn't be a level. Weight in a distant band can pull a mark far out, and the centre too.", "Densities of states are of both spins, and are converged to about 5%, except beside narrow peaks and in dips. Those at the Fermi level are averaged over about 0.1 eV, so beside a steep edge they take in its tail.", "The rest of the states lies in shells that aren't named, such as most elements' outer s, or in no orbital, as between the atoms. Most metals' empty p shells aren't projected on, so their neighbours' counts and shares take in part of that weight."], "structure": {"cell": {"a": 3.319, "b": 10.395, "c": 8.171}, "sites": [["Nb", "4c", 0, 0.059, 0.25], ["Nb", "8f", 0, 0.3631, 0.0499], ["Si", "4c", 0, 0.7478, 0.25], ["N", "4a", 0, 0, 0]], "relaxed_in": "r²SCAN", "starting_structure": "a calculated one from the Open Quantum Materials Database"}, "values": {"filled_shells": {"Nb 4d": {"electrons_per_atom": 4.1, "centre_eV": -3.06, "lower_mark_eV": -6.8, "upper_mark_eV": -0.7}, "Si 3p": {"electrons_per_atom": 2.8, "centre_eV": -3.87, "lower_mark_eV": -5.8, "upper_mark_eV": -2.0}, "N 2p": {"electrons_per_atom": 4.0, "centre_eV": -6.02, "lower_mark_eV": -7.1, "upper_mark_eV": -3.7}}, "states_at_the_fermi_level_per_eV_per_atom": 0.36, "mean_states_per_eV_per_atom_in_ranges_from_the_fermi_level": {"−1.5 to 0 eV": 0.4, "−0.3 to 0 eV": 0.42, "0 to 0.3 eV": 0.37, "0 to 1.5 eV": 0.59}, "shares_at_the_fermi_level_percent": {"Nb 4d": 84, "N 2p": 6, "Si 3p": 5, "the rest": 5}, "states_at_the_fermi_level_per_eV_per_atom_of_its_element": {"Nb 4d": 0.51, "Si 3p": 0.085, "N 2p": 0.11}}, "ground_state": {"method": "r²SCAN", "program": "our DFT code", "energy_above_hull_meV_per_atom": 29, "magnetic_order": "none"}, "notes_on_the_results": {"notes": ["Within 1.5 eV of the Fermi level the density of states, per eV and atom and averaged over about 0.1 eV, is highest (0.87) at the upper end of that range. Within 1.5 eV of the Fermi level it is lowest (0.32) at −1.25 eV."]}, "run_times": {"this_property": ["Our DFT code, r²SCAN single point with density of states (10 atoms, 605 k-points, 3,528-point k-mesh for the density of states): 25 s on 16 vCPUs (AMD EPYC)."]}}